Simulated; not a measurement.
{"series": "AlN with n Zn on cation sites and n Si on cation sites, in a cell of 48 formula units, as a film at +3% strain", "what_changes": "the number n", "about": "These values are gathered from the members' own records, and the series may have further members that aren't given here. A pair of members is compared in the methods that have both. The methods disagree on it if two put it in opposite orders, each by more than any stated margin, and it's otherwise too close to tell if one is within that margin. Signs are counted likewise. A percentage is null where the mean size is within the margin. Agreement between methods doesn't show that they're right.", "quantities": [{"quantity": "the wurtzite phase's gap, in eV", "methods_and_checks": ["DFT, from structures that the learned potential PET-MAD proposed. Each semilocal functional has its own relaxations, and any other method is a single point on those of r²SCAN+rVV10. A film is a bulk cell, strained from its own composition's stress-free wurtzite phase. The gap counts a defect's level. The nearest checks against measurements follow. The HSE06 gap, against AlScN, AlBN, AlYN and ZnMgO films: 12% off on 13 values (mark 10%); the changes are 39% off; 7 of 8 go the right way. This missed our marks."], "members": [{"member": "n = 0 (Al48N48)", "r²SCAN+rVV10": 4.26, "r²SCAN": 4.27, "PBEsol": 3.51, "LDA": 3.8, "HSE06": 4.99, "G₀W₀@r²SCAN": 5.73}, {"member": "n = 4 (Al40Zn4Si4N48)", "r²SCAN+rVV10": 3.4, "r²SCAN": 3.41, "PBEsol": 2.76, "LDA": 3.0, "HSE06": 4.21}, {"member": "n = 8 (Al32Zn8Si8N48)", "r²SCAN+rVV10": 2.93, "r²SCAN": 2.94, "PBEsol": 2.38, "LDA": 2.61, "HSE06": 3.79}], "agreement": {"margin": 0.03, "all methods": {"on_each_member's_sign": {"agree": 3, "disagree": 0}, "on_each_pair's_order": {"agree": 3, "disagree": 0}}, "r²SCAN against r²SCAN+rVV10": {"on_each_member's_sign": {"agree": 3, "disagree": 0}, "on_each_pair's_order": {"agree": 3, "disagree": 0}, "mean_difference": 0.01, "mean_absolute_difference_as_percent_of_the_mean_size": 0.3, "mean_absolute_difference_in_changes_between_members_as_percent_of_their_mean_size": 0.0}, "PBEsol against r²SCAN+rVV10": {"on_each_member's_sign": {"agree": 3, "disagree": 0}, "on_each_pair's_order": {"agree": 3, "disagree": 0}, "mean_difference": -0.647, "mean_absolute_difference_as_percent_of_the_mean_size": 18.3, "mean_absolute_difference_in_changes_between_members_as_percent_of_their_mean_size": 15.0}, "LDA against r²SCAN+rVV10": {"on_each_member's_sign": {"agree": 3, "disagree": 0}, "on_each_pair's_order": {"agree": 3, "disagree": 0}, "mean_difference": -0.393, "mean_absolute_difference_as_percent_of_the_mean_size": 11.1, "mean_absolute_difference_in_changes_between_members_as_percent_of_their_mean_size": 10.5}, "HSE06 against r²SCAN+rVV10": {"on_each_member's_sign": {"agree": 3, "disagree": 0}, "on_each_pair's_order": {"agree": 3, "disagree": 0}, "mean_difference": 0.8, "mean_absolute_difference_as_percent_of_the_mean_size": 22.7, "mean_absolute_difference_in_changes_between_members_as_percent_of_their_mean_size": 9.8}}}, {"quantity": "the barrier to uniform reversal by the layered hexagonal structure, in meV per formula unit", "methods_and_checks": ["DFT, from structures that the learned potential PET-MAD proposed. Each semilocal functional has its own relaxations, and any other method is a single point on those of r²SCAN+rVV10. A film is a bulk cell, strained from its own composition's stress-free wurtzite phase. A barrier is its top over the starting state, so it leaves out the larger climb from any lower structure on the way. Barriers have no measured values. The nearest checks against measurements follow, for r²SCAN+rVV10. The steepest slope of a uniform reversal's energy against its polarisation, in stress-free cells, against alloy films' coercive fields: 4.0 times as large on 9 values (mark 50%). This missed our marks. In clamped AlScN it's 6 times. Films switch by nuclei and moving walls. That slope's relative changes, against those of coercive fields: the changes are 39% off; 12 of 14 go the right way. This met our marks."], "members": [{"member": "n = 0 (Al48N48)", "r²SCAN+rVV10": 212.6, "r²SCAN": 221.2, "PBEsol": 183.5, "LDA": 182.8, "HSE06": 211.9, "RPA@r²SCAN": 219.0}, {"member": "n = 4 (Al40Zn4Si4N48)", "r²SCAN+rVV10": 249.1, "r²SCAN": 257.2, "PBEsol": 215.8, "LDA": 216.3, "HSE06": 249.5}, {"member": "n = 8 (Al32Zn8Si8N48)", "r²SCAN+rVV10": 320.5, "r²SCAN": 328.2, "PBEsol": 283.6, "LDA": 287.9, "HSE06": 323.2}], "agreement": {"margin": 2.0, "all methods": {"on_each_member's_sign": {"agree": 3, "disagree": 0}, "on_each_pair's_order": {"agree": 3, "disagree": 0}}, "r²SCAN against r²SCAN+rVV10": {"on_each_member's_sign": {"agree": 3, "disagree": 0}, "on_each_pair's_order": {"agree": 3, "disagree": 0}, "mean_difference": 8.13, "mean_absolute_difference_as_percent_of_the_mean_size": 3.1, "mean_absolute_difference_in_changes_between_members_as_percent_of_their_mean_size": 0.8}, "PBEsol against r²SCAN+rVV10": {"on_each_member's_sign": {"agree": 3, "disagree": 0}, "on_each_pair's_order": {"agree": 3, "disagree": 0}, "mean_difference": -33.1, "mean_absolute_difference_as_percent_of_the_mean_size": 12.7, "mean_absolute_difference_in_changes_between_members_as_percent_of_their_mean_size": 7.2}, "LDA against r²SCAN+rVV10": {"on_each_member's_sign": {"agree": 3, "disagree": 0}, "on_each_pair's_order": {"agree": 3, "disagree": 0}, "mean_difference": -31.7, "mean_absolute_difference_as_percent_of_the_mean_size": 12.2, "mean_absolute_difference_in_changes_between_members_as_percent_of_their_mean_size": 2.8}, "HSE06 against r²SCAN+rVV10": {"on_each_member's_sign": {"agree": 3, "disagree": 0}, "on_each_pair's_order": {"agree": 3, "disagree": 0}, "mean_difference": 0.8, "mean_absolute_difference_as_percent_of_the_mean_size": 0.5, "mean_absolute_difference_in_changes_between_members_as_percent_of_their_mean_size": 3.2}}}, {"quantity": "the barrier on the lowest free path found, in meV per formula unit", "methods_and_checks": ["DFT, from structures that the learned potential PET-MAD proposed. Each semilocal functional has its own relaxations, and any other method is a single point on those of r²SCAN+rVV10. A film is a bulk cell, strained from its own composition's stress-free wurtzite phase. A barrier is its top over the starting state, so it leaves out the larger climb from any lower structure on the way. On a free path the rows of atoms needn't reverse in step, so its barrier depends on the cell's size. The main method is r²SCAN+rVV10. The other methods have only the saddle that is highest in the main one. Barriers have no measured values. The nearest checks against measurements follow, for r²SCAN+rVV10. The steepest slope of a uniform reversal's energy against its polarisation, in stress-free cells, against alloy films' coercive fields: 4.0 times as large on 9 values (mark 50%). This missed our marks. In clamped AlScN it's 6 times. Films switch by nuclei and moving walls. That slope's relative changes, against those of coercive fields: the changes are 39% off; 12 of 14 go the right way. This met our marks."], "members": [{"member": "n = 0 (Al48N48)", "r²SCAN+rVV10": 81.3, "r²SCAN": 78.8, "PBEsol": 78.1, "LDA": 80.9, "HSE06": 79.1}, {"member": "n = 4 (Al40Zn4Si4N48)", "r²SCAN+rVV10": 78.2, "r²SCAN": 75.7, "PBEsol": 73.9, "LDA": 76.6, "HSE06": 75.3}, {"member": "n = 8 (Al32Zn8Si8N48)", "r²SCAN+rVV10": 83.6, "r²SCAN": 81.1, "PBEsol": 75.4, "LDA": 78.0, "HSE06": 81.4}], "agreement": {"margin": 2.0, "all methods": {"on_each_member's_sign": {"agree": 3, "disagree": 0}, "on_each_pair's_order": {"agree": 1, "disagree": 1, "too_close_to_tell": 1}}, "r²SCAN against r²SCAN+rVV10": {"on_each_member's_sign": {"agree": 3, "disagree": 0}, "on_each_pair's_order": {"agree": 3, "disagree": 0}, "mean_difference": -2.5, "mean_absolute_difference_as_percent_of_the_mean_size": 3.1, "mean_absolute_difference_in_changes_between_members_as_percent_of_their_mean_size": 0.0}, "PBEsol against r²SCAN+rVV10": {"on_each_member's_sign": {"agree": 3, "disagree": 0}, "on_each_pair's_order": {"agree": 1, "disagree": 1, "too_close_to_tell": 1}, "mean_difference": -5.23, "mean_absolute_difference_as_percent_of_the_mean_size": 6.5, "mean_absolute_difference_in_changes_between_members_as_percent_of_their_mean_size": 92.6}, "LDA against r²SCAN+rVV10": {"on_each_member's_sign": {"agree": 3, "disagree": 0}, "on_each_pair's_order": {"agree": 1, "disagree": 1, "too_close_to_tell": 1}, "mean_difference": -2.53, "mean_absolute_difference_as_percent_of_the_mean_size": 3.1, "mean_absolute_difference_in_changes_between_members_as_percent_of_their_mean_size": 96.3}, "HSE06 against r²SCAN+rVV10": {"on_each_member's_sign": {"agree": 3, "disagree": 0}, "on_each_pair's_order": {"agree": 3, "disagree": 0}, "mean_difference": -2.43, "mean_absolute_difference_as_percent_of_the_mean_size": 3.0, "mean_absolute_difference_in_changes_between_members_as_percent_of_their_mean_size": 13.0}}}, {"quantity": "the polarisation that reverses by the layered hexagonal structure, in μC/cm²", "methods_and_checks": ["DFT, from structures that the learned potential PET-MAD proposed. Each semilocal functional has its own relaxations, and any other method is a single point on those of r²SCAN+rVV10. A film is a bulk cell, strained from its own composition's stress-free wurtzite phase. The nearest checks against measurements follow, for r²SCAN+rVV10. The polarisation, against the remanent one of AlScN, AlBN, AlYN, AlGdN, GaScN and ZnMgO films: 7% off on 15 values (mark 10%); the changes are 37% off; 6 of 6 go the right way. This met our marks."], "members": [{"member": "n = 0 (Al48N48)", "r²SCAN+rVV10": 121.0, "r²SCAN": 120.8, "PBEsol": 119.1, "LDA": 120.9}, {"member": "n = 4 (Al40Zn4Si4N48)", "r²SCAN+rVV10": 122.9, "r²SCAN": 122.9, "PBEsol": 121.2, "LDA": 123.0}, {"member": "n = 8 (Al32Zn8Si8N48)", "r²SCAN+rVV10": 125.3, "r²SCAN": 125.2, "PBEsol": 124.0, "LDA": 126.0}], "agreement": {"margin": 0.3, "all methods": {"on_each_member's_sign": {"agree": 3, "disagree": 0}, "on_each_pair's_order": {"agree": 3, "disagree": 0}}, "r²SCAN against r²SCAN+rVV10": {"on_each_member's_sign": {"agree": 3, "disagree": 0}, "on_each_pair's_order": {"agree": 3, "disagree": 0}, "mean_difference": -0.1, "mean_absolute_difference_as_percent_of_the_mean_size": 0.1, "mean_absolute_difference_in_changes_between_members_as_percent_of_their_mean_size": 4.7}, "PBEsol against r²SCAN+rVV10": {"on_each_member's_sign": {"agree": 3, "disagree": 0}, "on_each_pair's_order": {"agree": 3, "disagree": 0}, "mean_difference": -1.63, "mean_absolute_difference_as_percent_of_the_mean_size": 1.3, "mean_absolute_difference_in_changes_between_members_as_percent_of_their_mean_size": 14.0}, "LDA against r²SCAN+rVV10": {"on_each_member's_sign": {"agree": 3, "disagree": 0}, "on_each_pair's_order": {"agree": 3, "disagree": 0}, "mean_difference": 0.233, "mean_absolute_difference_as_percent_of_the_mean_size": 0.2, "mean_absolute_difference_in_changes_between_members_as_percent_of_their_mean_size": 18.6}}}]}